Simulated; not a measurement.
{"material": "amorphous Si₀.₈Ga₀.₂O₁.₉ on GaAs", "family": "amorphous insulators on silicon, germanium and other cubic channels", "design": {"channel": "GaAs", "host": "Si", "guest": "Ga", "share": 0.2, "nitrogen": 0}, "what": "one cell of amorphous Si₀.₈Ga₀.₂O₁.₉", "formula": "Ga8O76Si32", "method": "Quenched from the melt with the learned potential PET-MAD, which also gave the vibrations, and relaxed with its cell in r²SCAN (our DFT code). The gap with vibrations is from one snapshot, so its difference from the gap at rest is noisy. A gap is at Γ. It passes over one filled level for every 20 anions, and up to as many empty ones that are spread over fewer than ten atoms. The optical permittivity is from r²SCAN in VASP.", "check_against_measurements": {"summary": "This method failed its check, against internal photoemission from one group on 12 channels and photoemission from seven groups on silicon. Between channels, a change in the insulator's conduction edge over the channel's valence edge was 0.68 eV off (root mean square), where 0.5 was allowed and predicting no change gives 0.70. A change of insulator was 0.69 eV off for electrons, against 0.64, and 0.87 for holes, against 0.92. Without silica, both were about twice as far off as predicting no change. Against internal photoemission, the conduction edges of insulators other than silica lay 0.5 eV too low on silicon, on average, and 0.5 eV too high on germanium. Barriers for holes were 0.7 eV too high on average, and Al₂O₃'s and HfO₂'s on silicon 0.9 to 2.3 eV too high. Nine of the alloy channels weren't compared, SiGe among them. The channel's gap, which the barrier for electrons subtracts, is unchecked, as are the density, the permittivity and the bonds.", "properties": {}}, "caveats": ["By our own rule, a cell is partly crystallised if its cations' strongest Bragg peak is over half a perfect crystal's. Glassy ones have 0.15 to 0.4 of it, and some lie between.", "The hybrid's gaps of these glasses can miss those of real films by about 2 eV either way. Silica's is 9.9 eV against a measured 8.9 (Afanas'ev and Stesmans, 2000)."], "quench_ps": 13.8, "partly_crystallised": false, "density_g_cm3": 2.563, "optical_permittivity_zz": 2.246, "gap_ev": {"r2scan": 5.195, "hse06": 6.424, "dielectric_dependent_pbe0": 9.303, "dielectric_dependent_pbe0_with_vibrations": 9.135}, "cations": {"Ga": {"anions_around": 3.875, "median_bond_angstrom": 1.826}, "Si": {"anions_around": 4.0, "median_bond_angstrom": 1.619}}, "largest_force_left_ev_angstrom": 0.038, "structure_from_learned_potential": {"lattice_angstrom": [[11.996, 0.0, 0.0], [0.0, 11.996, 0.0], [0.0, 0.0, 11.996]], "sites_fractional": [["O", 0.8029, 0.3033, 0.9939], ["O", 0.3768, 0.1297, 0.6555], ["O", 0.7407, 0.1045, 0.1551], ["O", 0.9627, 0.7497, 0.296], ["O", 0.5593, 0.1269, 0.2538], ["O", 0.6206, 0.9581, 0.4061], ["O", 0.095, 0.8284, 0.4591], ["Si", 0.9678, 0.4207, 0.4381], ["O", 0.3952, 0.57, 0.3183], ["O", 0.5161, 0.7595, 0.3862], ["O", 0.4662, 0.5838, 0.9422], ["O", 0.5599, 0.7129, 0.7757], ["O", 0.3877, 0.3823, 0.0044], ["O", 0.6876, 0.013, 0.976], ["Si", 0.1612, 0.4755, 0.8721], ["O", 0.2282, 0.3589, 0.8677], ["Si", 0.5343, 0.6975, 0.908], ["Si", 0.5497, 0.8248, 0.6966], ["O", 0.0349, 0.3348, 0.3581], ["O", 0.0615, 0.0692, 0.836], ["O", 0.2231, 0.972, 0.2706], ["Si", 0.2847, 0.3604, 0.5215], ["Si", 0.3057, 0.9538, 0.372], ["Si", 0.8859, 0.83, 0.0206], ["Si", 0.6164, 0.8259, 0.4404], ["O", 0.5053, 0.4994, 0.1466], ["Si", 0.702, 0.9762, 0.1057], ["O", 0.9262, 0.2209, 0.1992], ["O", 0.6244, 0.9266, 0.7476], ["Ga", 0.0543, 0.9877, 0.9584], ["Si", 0.0765, 0.3728, 0.6724], ["Si", 0.5107, 0.4898, 0.2817], ["O", 0.0001, 0.5468, 0.4019], ["O", 0.2512, 0.9558, 0.9126], ["O", 0.0177, 0.8564, 0.0197], ["O", 0.1326, 0.1707, 0.2516], ["Ga", 0.8587, 0.1874, 0.0722], ["O", 0.231, 0.5781, 0.8136], ["O", 0.8118, 0.8976, 0.1146], ["O", 0.4238, 0.263, 0.821], ["Si", 0.8639, 0.0592, 0.5419], ["O", 0.0647, 0.2452, 0.7025], ["Ga", 0.5226, 0.2961, 0.4696], ["O", 0.2076, 0.423, 0.6265], ["O", 0.8374, 0.3942, 0.433], ["Ga", 0.4055, 0.735, 0.2979], ["O", 0.2294, 0.6847, 0.5702], ["O", 0.0112, 0.9794, 0.2446], ["O", 0.7224, 0.753, 0.3926], ["Si", 0.4586, 0.145, 0.7618], ["Si", 0.0424, 0.2709, 0.2395], ["Si", 0.6683, 0.1992, 0.2288], ["Ga", 0.9834, 0.884, 0.3633], ["O", 0.8247, 0.5825, 0.2927], ["O", 0.1526, 0.0434, 0.075], ["O", 0.1987, 0.6444, 0.3594], ["O", 0.7292, 0.2244, 0.3426], ["Si", 0.7378, 0.6424, 0.065], ["O", 0.2824, 0.0247, 0.4799], ["O", 0.2878, 0.1812, 0.9772], ["Si", 0.0587, 0.1077, 0.7098], ["Si", 0.7685, 0.2805, 0.4586], ["O", 0.6628, 0.3121, 0.1557], ["O", 0.4978, 0.145, 0.4575], ["O", 0.4972, 0.3694, 0.3336], ["O", 0.1713, 0.0665, 0.6505], ["Si", 0.7096, 0.6499, 0.3043], ["Ga", 0.3831, 0.9126, 0.8424], ["O", 0.4434, 0.0506, 0.8544], ["O", 0.4177, 0.8567, 0.7063], ["O", 0.6834, 0.6921, 0.1783], ["O", 0.8574, 0.6992, 0.0353], ["O", 0.5999, 0.8068, 0.5736], ["Si", 0.489, 0.4704, 0.015], ["O", 0.2362, 0.2353, 0.5204], ["Ga", 0.4582, 0.8807, 0.0963], ["O", 0.0032, 0.4092, 0.5685], ["Si", 0.1944, 0.7436, 0.4528], ["O", 0.1243, 0.5113, 0.9958], ["O", 0.2485, 0.4323, 0.4123], ["Si", 0.6779, 0.0446, 0.7075], ["O", 0.7795, 0.0753, 0.7927], ["O", 0.8448, 0.882, 0.8986], ["O", 0.8938, 0.9714, 0.4475], ["O", 0.7563, 0.5081, 0.0733], ["O", 0.226, 0.5028, 0.1975], ["Si", 0.9545, 0.6184, 0.2934], ["O", 0.3803, 0.0095, 0.0848], ["O", 0.6006, 0.4081, 0.9699], ["Si", 0.2816, 0.0496, 0.0078], ["O", 0.3028, 0.8174, 0.4025], ["Si", 0.1232, 0.0409, 0.2146], ["O", 0.5935, 0.9191, 0.1527], ["O", 0.8574, 0.1915, 0.5088], ["O", 0.585, 0.1425, 0.7135], ["O", 0.06, 0.4532, 0.7802], ["O", 0.9021, 0.0724, 0.9812], ["Si", 0.8027, 0.0103, 0.9053], ["Si", 0.531, 0.054, 0.366], ["Si", 0.1092, 0.4865, 0.1285], ["Si", 0.2708, 0.1152, 0.577], ["O", 0.6138, 0.558, 0.3331], ["Ga", 0.2261, 0.5787, 0.6677], ["O", 0.9557, 0.0573, 0.6419], ["O", 0.4124, 0.368, 0.5512], ["O", 0.4277, 0.9755, 0.3261], ["O", 0.0821, 0.356, 0.1416], ["O", 0.0166, 0.5659, 0.1833], ["O", 0.7392, 0.0314, 0.5895], ["Si", 0.3351, 0.2926, 0.9183], ["Si", 0.2617, 0.5314, 0.3227], ["O", 0.3836, 0.7664, 0.1585], ["O", 0.6601, 0.3125, 0.5286], ["Si", 0.7093, 0.383, 0.047], ["O", 0.4658, 0.8139, 0.9451], ["O", 0.653, 0.6849, 0.9692]]}, "structure_after_r2scan": {"lattice_angstrom": [[12.487, 0.199, 0.142], [0.199, 11.49, 0.047], [0.142, 0.047, 12.074]], "sites_fractional": [["O", 0.791, 0.2838, 0.9893], ["O", 0.3717, 0.1151, 0.6649], ["O", 0.7481, 0.096, 0.1703], ["O", 0.9336, 0.7652, 0.3064], ["O", 0.5719, 0.1275, 0.2707], ["O", 0.6107, 0.9481, 0.4159], ["O", 0.0982, 0.8359, 0.4454], ["Si", 0.9577, 0.4291, 0.4444], ["O", 0.3927, 0.5635, 0.3137], ["O", 0.5009, 0.7491, 0.4192], ["O", 0.4731, 0.5776, 0.9421], ["O", 0.5673, 0.7001, 0.7761], ["O", 0.3858, 0.3767, 0.0017], ["O", 0.6947, 0.025, 0.9835], ["Si", 0.1614, 0.4899, 0.871], ["O", 0.2296, 0.3687, 0.8669], ["Si", 0.5416, 0.6906, 0.9074], ["Si", 0.5623, 0.8169, 0.6983], ["O", 0.0172, 0.3379, 0.3588], ["O", 0.0668, 0.0651, 0.8388], ["O", 0.2297, 0.9914, 0.2724], ["Si", 0.2837, 0.3603, 0.519], ["Si", 0.3092, 0.9585, 0.3687], ["Si", 0.8831, 0.8219, 0.0122], ["Si", 0.6097, 0.8099, 0.4482], ["O", 0.4995, 0.487, 0.1439], ["Si", 0.7045, 0.9738, 0.1086], ["O", 0.9227, 0.2258, 0.1972], ["O", 0.6333, 0.92, 0.7491], ["Ga", 0.0461, 0.9886, 0.9642], ["Si", 0.0783, 0.383, 0.6709], ["Si", 0.5079, 0.4814, 0.2766], ["O", 0.9868, 0.5588, 0.4036], ["O", 0.2652, 0.9471, 0.9052], ["O", 0.0093, 0.8471, 0.0125], ["O", 0.126, 0.1829, 0.2385], ["Ga", 0.856, 0.1807, 0.0795], ["O", 0.2293, 0.5939, 0.8105], ["O", 0.8102, 0.888, 0.1097], ["O", 0.4181, 0.2668, 0.8126], ["Si", 0.8683, 0.0692, 0.5538], ["O", 0.0715, 0.2508, 0.7071], ["Ga", 0.5181, 0.2989, 0.4768], ["O", 0.2029, 0.4312, 0.6183], ["O", 0.8305, 0.4111, 0.4491], ["Ga", 0.4193, 0.7337, 0.3055], ["O", 0.2297, 0.6967, 0.5657], ["O", 0.0231, 0.9798, 0.2376], ["O", 0.7068, 0.7396, 0.383], ["Si", 0.459, 0.1421, 0.7589], ["Si", 0.0303, 0.2816, 0.2363], ["Si", 0.6774, 0.1974, 0.2441], ["Ga", 0.9851, 0.8958, 0.3629], ["O", 0.8259, 0.5765, 0.2779], ["O", 0.1547, 0.0351, 0.0694], ["O", 0.1956, 0.6371, 0.3611], ["O", 0.7397, 0.2299, 0.3516], ["Si", 0.7384, 0.6358, 0.0552], ["O", 0.2893, 0.0138, 0.4867], ["O", 0.2832, 0.1783, 0.968], ["Si", 0.062, 0.1076, 0.7133], ["Si", 0.7626, 0.2937, 0.4684], ["O", 0.6671, 0.3094, 0.1637], ["O", 0.4914, 0.143, 0.4681], ["O", 0.4987, 0.3593, 0.3353], ["O", 0.1698, 0.0589, 0.6515], ["Si", 0.7083, 0.6386, 0.2909], ["Ga", 0.3958, 0.9093, 0.8398], ["O", 0.456, 0.049, 0.8575], ["O", 0.4358, 0.8562, 0.7033], ["O", 0.686, 0.6895, 0.168], ["O", 0.8555, 0.6859, 0.0228], ["O", 0.618, 0.79, 0.58], ["Si", 0.487, 0.4581, 0.0141], ["O", 0.2405, 0.2309, 0.5274], ["Ga", 0.4673, 0.8825, 0.0939], ["O", 0.0036, 0.4159, 0.5696], ["Si", 0.1956, 0.7467, 0.4446], ["O", 0.1242, 0.5276, 0.9948], ["O", 0.2516, 0.4187, 0.4009], ["Si", 0.6792, 0.0443, 0.7081], ["O", 0.7697, 0.0839, 0.795], ["O", 0.8406, 0.8804, 0.8942], ["O", 0.9063, 0.9936, 0.4501], ["O", 0.75, 0.4963, 0.0638], ["O", 0.2233, 0.5031, 0.1917], ["Si", 0.9449, 0.6293, 0.2933], ["O", 0.3733, 0.0054, 0.0839], ["O", 0.5951, 0.3876, 0.9728], ["Si", 0.2805, 0.0417, 0.0019], ["O", 0.3003, 0.815, 0.3869], ["Si", 0.1286, 0.0462, 0.2093], ["O", 0.5952, 0.9228, 0.15], ["O", 0.8482, 0.2079, 0.5301], ["O", 0.5798, 0.1402, 0.7035], ["O", 0.0668, 0.469, 0.7778], ["O", 0.9018, 0.0706, 0.9778], ["Si", 0.8012, 0.0159, 0.9049], ["Si", 0.5278, 0.0512, 0.3751], ["Si", 0.1079, 0.5037, 0.128], ["Si", 0.2722, 0.1055, 0.5851], ["O", 0.6106, 0.5502, 0.3165], ["Ga", 0.225, 0.5888, 0.6657], ["O", 0.9579, 0.065, 0.6512], ["O", 0.4043, 0.3749, 0.5516], ["O", 0.4288, 0.9793, 0.3253], ["O", 0.0645, 0.3743, 0.1414], ["O", 0.0241, 0.5939, 0.1873], ["O", 0.7498, 0.0272, 0.5958], ["Si", 0.3322, 0.2936, 0.9125], ["Si", 0.2634, 0.5262, 0.315], ["O", 0.4127, 0.7592, 0.1645], ["O", 0.65, 0.3241, 0.5282], ["Si", 0.7021, 0.3693, 0.0447], ["O", 0.4758, 0.8126, 0.9451], ["O", 0.6568, 0.6811, 0.9626]]}, "run_times": ["r²SCAN and HSE06 on the channel's crystal in our DFT code (8 atoms): 46 s on 16 vCPUs (Intel Xeon).", "melt, quench and vibrations of the glass with PET-MAD, 6 runs (116 atoms): 928 to 2,333 s each on 4 vCPUs (AMD EPYC, Intel Xeon).", "r²SCAN relaxation of the glass in our DFT code, 6 runs (116 atoms): 116 to 770 s each on 16 vCPUs (AMD EPYC, Intel Xeon).", "levels of the glass in our DFT code, once with HSE06 and twice with dielectric-dependent PBE0, 6 runs (116 atoms): 387 to 1,150 s each on 16 vCPUs (AMD EPYC, Intel Xeon).", "melt and quench of the insulator on the channel with PET-MAD, 10 runs (245 atoms): 546 to 1,340 s each on 16 vCPUs (AMD EPYC, Intel Xeon).", "r²SCAN relaxation of the stack in our DFT code, 10 runs (245 atoms): 225 to 753 s each on 16 vCPUs (AMD EPYC, Intel Xeon)."]}